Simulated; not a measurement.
{"formula": "AgPdSbTe3", "space_group": "Pnma", "property": "plasma frequency and Fermi velocity", "method": {"name": "r²SCAN+rVV10", "program": "The DFT code and BoltzTraP2 26.3.1", "known_error": "In our tests on 28 metals, its plasma frequencies missed the measured ones by 13% in the median and were mostly too high, most of all in the magnets Fe and FeSn, at 1.7 and 2.6 times the measured."}, "notes": ["BoltzTraP2 interpolated the bands from 2821 irreducible k-points. The sums over the Fermi surface are at 300 K, without spin–orbit coupling. The plasma frequency is Drude's, unscreened. All electrons are taken to have one mean free path λ, which isn't calculated. Correlations that make electrons heavier are left out.", "The remaining notes are on the crystal's structure and ground state.", "r²SCAN+rVV10 puts Cu's and Ag's filled d levels too high, so such a compound's gap is typically 0.6 to 1.1 eV too narrow, and can close."], "values": {"plasma_frequency_eV": 1.51, "rms_fermi_velocity_1e5_m_per_s": 3.78, "resistivity_times_mean_free_path_1e-16_ohm_m2": 90.4, "lowest_plasma_frequency_eV": 1.12, "highest_plasma_frequency_eV": 1.86, "resistivity_times_mean_free_path_along_best_axis_1e-16_ohm_m2": 61.9, "resistivity_times_mean_free_path_along_worst_axis_1e-16_ohm_m2": 134}, "structure": {"cell": {"a": 14.487, "b": 8.379, "c": 5.256}, "sites": [["Ag", "4c", 0.2379, 0.25, 0.4772], ["Pd", "4a", 0, 0, 0], ["Sb", "4c", 0.4212, 0.25, 0.1584], ["Te", "4c", 0.0616, 0.25, 0.7449], ["Te", "8d", 0.1553, 0.5225, 0.2589]], "relaxed_in": "r²SCAN+rVV10", "starting_structure": "a calculated one from the Open Quantum Materials Database"}, "ground_state": {"method": "r²SCAN+rVV10", "program": "dft", "energy_above_hull_meV_per_atom": 64, "magnetic_order": "none"}, "notes_on_the_results": {"notes": ["The plasma frequency is 1.86 eV along b, 1.46 along a and 1.12 along c, with a root mean square of 1.51. On their own k-mesh, these sums have 0.16 states per eV and atom at the Fermi level.", "The resistivity times λ is 61.9 × 10⁻¹⁶ Ω m² along b, 104 along a and 134 along c, with a harmonic mean of 90.4.", "The remaining notes are on the crystal's structure and ground state.", "The crystal's relaxation began in space group P2_12_12_1 with 24 atoms in the primitive cell, and ended within 0.03 Å of the higher symmetry of space group Pnma."]}, "run_times": {"this_property": ["r²SCAN+rVV10 single point with band energies, 16 runs (24 atoms, 72 k-points): from 35 s (bands at 36 k-points) to 12 min (bands at 564 k-points) on 16 vCPUs, summing to 1.7 h.", "BoltzTraP2, band interpolation and Boltzmann transport, 6 runs (24 atoms, 8 bands): from 2 s (36 irreducible k-points) to 59 s (2,821 irreducible k-points) on 4 vCPUs, summing to 78 s.", "Together these used 28 vCPU-hours."]}}